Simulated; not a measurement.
{"formula": "Hf2Ti3TaN6", "space_group": "C2/m", "property": "orbital make-up of the electronic states", "method": {"name": "r²SCAN, with Löwdin's projections of the states", "program": "our DFT code", "known_error": "In our tests on 61 crystals, our DFT code and VASP agreed within 0.05 eV on a centre and 1 point on a share nine times in ten, but another choice of orbitals often changes a share by 10 to 60% of itself, and typically moves a centre by 0.1 eV, or by 0.3 for an early metal's d and 0.7 for a metal's p."}, "notes": ["Our DFT code projects the states on free atoms' orbitals, made orthogonal by Löwdin's method, and our own script averages over energy, so counts and shares are approximate.", "A shell's centre is the mean energy of the middle 80% of its filled states, over all its element's atoms, and its marks are the means around their 10% and 90% points. Its count includes its share of the bonds, so a formally empty shell has one too.", "What a shell has below the lowest energy that is counted, as in the 2s bands of N, O and F, is left out, so its count can be short.", "Energies are from the Fermi level, and states are counted down to −12 eV. A shell may have gaps between its marks, so its centre is a mean and needn't be a level. Weight in a distant band can pull a mark far out, and the centre too.", "Densities of states are of both spins, and are converged to about 5%, except beside narrow peaks and in dips. Those at the Fermi level are averaged over about 0.1 eV, so beside a steep edge they take in its tail.", "The rest of the states lies in shells that aren't named, such as most elements' outer s, or in no orbital, as between the atoms. Most metals' empty p shells aren't projected on, so their neighbours' counts and shares take in part of that weight.", "These states are calculated without spin–orbit coupling, which would split Hf 5d and Ta 5d."], "values": {"filled_shells": {"Hf 5d": {"electrons_per_atom": 2.4, "centre_eV": -5.16, "lower_mark_eV": -7.8, "upper_mark_eV": -0.8}, "Ti 3d": {"electrons_per_atom": 2.5, "centre_eV": -3.77, "lower_mark_eV": -7.0, "upper_mark_eV": -0.3}, "Ta 5d": {"electrons_per_atom": 3.3, "centre_eV": -4.54, "lower_mark_eV": -7.6, "upper_mark_eV": -0.5}, "N 2p": {"electrons_per_atom": 4.2, "centre_eV": -5.86, "lower_mark_eV": -7.6, "upper_mark_eV": -3.8}}, "states_at_the_fermi_level_per_eV_per_atom": 0.42, "mean_states_per_eV_per_atom_in_ranges_from_the_fermi_level": {"−1.5 to 0 eV": 0.28, "−0.3 to 0 eV": 0.37, "0 to 0.3 eV": 0.45, "0 to 1.5 eV": 0.57}, "shares_at_the_fermi_level_percent": {"Ti 3d": 57, "N 2p": 14, "Ta 5d": 13, "Hf 5d": 13, "the rest": 3}, "states_at_the_fermi_level_per_eV_per_atom_of_its_element": {"Hf 5d": 0.32, "Ti 3d": 0.97, "Ta 5d": 0.65, "N 2p": 0.12}}, "structure": {"cell": {"a": 5.361, "b": 9.292, "c": 5.327, "beta": 109.51}, "sites": [["Hf", "4g", 0, 0.1659, 0], ["Ti", "2c", 0, 0, 0.5], ["Ti", "4h", 0, 0.3376, 0.5], ["Ta", "2b", 0, 0.5, 0], ["N", "4i", 0.2537, 0, 0.2597], ["N", "8j", 0.2485, 0.1666, 0.7419]], "relaxed_in": "r²SCAN", "starting_structure": "a calculated one from the Alexandria database"}, "ground_state": {"method": "r²SCAN", "program": "our DFT code", "energy_above_hull_meV_per_atom": 80, "magnetic_order": "none"}, "notes_on_the_results": {"notes": ["Within 1.5 eV of the Fermi level the density of states, per eV and atom and averaged over about 0.1 eV, is highest (1.02) at the upper end of that range. Within 1.5 eV of the Fermi level it is lowest (0.17) at the lower end of that range."]}, "run_times": {"this_property": ["Our DFT code, r²SCAN single point with density of states (12 atoms, 448 k-points, 2,925-point k-mesh for the density of states): 47 s on 16 vCPUs (AMD EPYC)."]}}